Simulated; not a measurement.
{"formula": "Sr2ScTiO6", "space_group": "C2/m", "property": "relaxed structure and formation energy", "method": {"name": "r²SCAN", "program": "dft", "known_error": "On oxides and halides in our tests, it missed measured formation enthalpies by 0.07 eV per atom and volumes by 1% on average. Its competing phases and elements may have used any of our builds. Put on one zero, their energies agreed within 0.13 meV per atom in nine of ten, but about one magnetic run in fifty ended in another state."}, "notes": ["A learned potential took the relaxation's first steps, and DFT finished it. No distortion of lower symmetry was looked for, except any that an order of spins or orbitals brings, so the crystal may be unstable against one.", "The hull is built from a list of measured and predicted phases of these elements, in the same method. Most of those were relaxed by a learned potential and then loosely by DFT, which in a few left the potential's cell as it was.", "In our tests the cohesive energies of 22 transition metals missed by 0.4 eV per atom on average, and a compound carries its elements' errors in proportion.", "The states at the Fermi level are averaged over about 0.1 eV.", "A label such as O1 counts that element's sites, in the structure's order.", "Our list of phases has no other structure of this formula, so none was compared.", "r²SCAN can give a metal moments that are too large, or that the real one lacks, and can choose the wrong order."], "caution": "Some of these results are doubtful; see the notes after them.", "structure": {"cell": {"a": 9.79, "b": 5.649, "c": 5.671, "beta": 125.34}, "sites": [["Sr", "4i", 0.2497, 0, 0.7479], ["Sc", "2a", 0, 0, 0], ["Ti", "2d", 0, 0.5, 0.5], ["O", "4i", 0.2579, 0, 0.2162], ["O", "8j", 0.0216, 0.2574, 0.2797]], "relaxed_in": "r²SCAN", "before_relaxation": {"source": "a calculated one from the Alexandria database", "space_group": "C2/m", "cell": {"a": 9.873, "b": 5.699, "c": 5.723, "beta": 125.34}, "sites": [["Sr", "4i", 0.2496, 0, 0.7472], ["Sc", "2a", 0, 0, 0], ["Ti", "2d", 0, 0.5, 0.5], ["O", "4i", 0.2579, 0, 0.2117], ["O", "8j", 0.0239, 0.2572, 0.2819]]}}, "values": {"formation_energy_eV_per_atom": -3.258, "energy_above_hull_meV_per_atom": 60, "cohesive_energy_eV_per_atom": 6.19, "band_gap_eV": 0.0, "states_at_fermi_level_per_eV_per_atom": 0.37, "unenhanced_sommerfeld_coefficient_mJ_per_K2_per_mol_of_atoms": 0.88, "density_g_per_cm3": 4.73, "volume_Å3_per_atom": 12.79, "magnetic_order": "ferromagnetic", "kind_of_order_is_decided_in_this_method": true, "net_moment_μB_per_formula_unit": 1.0, "dimensions_of_bonding": 3, "is_polar": false, "nearest_neighbours_Å": {"Ti–O": 1.95, "Sc–O": 2.07, "Sr–O": 2.61}, "neighbours": {"Sr": "12 O at 2.61 to 3.06 Å [SrO₁₂ cuboctahedron]", "Sc": "6 O at 2.07 Å [ScO₆ octahedron]", "Ti": "6 O at 1.95 Å [TiO₆ octahedron]", "O1": "1 Ti at 1.95 Å, 1 Sc at 2.07 Å (Ti–O–Sc 166°) and 4 Sr (1 at 2.61, 2 at 2.84 and 1 at 3.06 Å)", "O2": "1 Ti at 1.95 Å, 1 Sc at 2.07 Å (Ti–O–Sc 170°) and 4 Sr at 2.70 to 2.96 Å"}, "shortest_distances_of_other_pairs_Å": {"Sr–Ti": 3.46, "Sr–Sc": 3.46, "Sr–Sr": 3.99, "Sc–Ti": 3.99}, "lowest_mixture_of_other_formulas": [{"formula": "SrTiO3", "space_group": "I4/mcm", "share_of_atoms": 0.5, "formation_energy_eV_per_atom": -3.454, "structure_is_from": "the Materials Project"}, {"formula": "SrSc2O4", "space_group": "Pnma", "share_of_atoms": 0.35, "formation_energy_eV_per_atom": -3.647, "structure_is_from": "the Materials Project"}, {"formula": "SrO2", "space_group": "C2/c", "share_of_atoms": 0.15, "formation_energy_eV_per_atom": -2.097, "structure_is_from": "OQMD"}], "energy_above_that_mixture_meV_per_atom": 60}, "notes_on_the_results": {"notes": ["Through its 12 O, Sr shares faces with 6 Sr, 4 Sc and 4 Ti, and corners with 12 Sr. Through its 6 O, Sc shares faces with 8 Sr, and corners with 6 Ti. Through its 6 O, Ti shares faces with 8 Sr, and corners with 6 Sc.", "The formation energy is relative to fcc Sr (ferromagnetic in r²SCAN, unlike the real metal; the moments lower that metal by about 8 meV per Sr atom), hcp Sc (ferromagnetic in r²SCAN, unlike the real metal; the moments lower that metal by about 40 meV per Sc atom), ω-Ti (lower in r²SCAN than its usual form) and O₂ molecules.", "The SrO₂ in the mixture lies 9 meV per atom below a measured form, which is in space group I4/mmm (COD 1010114).", "The crystal's carriers and moments are those of holes in its anions' p bands. A functional without exact exchange spreads such holes too far, and so can a hybrid on the same symmetric structure. A real crystal would probably trap them, on single anions or in bonds between two, and not be a magnetic metal."]}, "run_times": {"relaxation_and_ground_state": ["The learned potential PET-MAD, first guess at the structure, which DFT may not use (10 atoms): 10 s on 4 vCPUs (AMD EPYC).", "r²SCAN single point, 7 runs (10 atoms): from 8 s (192 k-points, light settings) to 33 s (192 k-points, spin-polarised, light settings) on 4 vCPUs (AMD EPYC), summing to 2.4 min.", "r²SCAN single point, 15 runs: from 10 s (10 atoms, 700 k-points) to 19 s (20 atoms, 108 k-points, spin-polarised, light settings) on 16 vCPUs (AMD EPYC), summing to 3.6 min.", "r²SCAN relaxation (10 atoms, 300 k-points, spin-polarised, 5 steps): 16 s on 16 vCPUs (AMD EPYC).", "r²SCAN single point with band energies, 2 runs (10 atoms, 700 k-points, spin-polarised): 17 s (bands at 45 k-points) and 23 s (bands at 418 k-points) on 16 vCPUs (AMD EPYC).", "Together these used 84 vCPU-minutes."]}}